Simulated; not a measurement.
{"formula": "SrZrAs2", "space_group": "R3m", "property": "orbital make-up of the electronic states", "method": {"name": "r²SCAN+rVV10, with Löwdin's projections of the states", "program": "our DFT code", "known_error": "In our tests on 61 crystals, our DFT code and VASP agreed within 0.05 eV on a centre and 1 point on a share nine times in ten, but another choice of orbitals often changes a share by 10 to 60% of itself, and typically moves a centre by 0.1 eV, or by 0.3 for an early metal's d and 0.7 for a metal's p."}, "notes": ["Our DFT code projects the states on free atoms' orbitals, made orthogonal by Löwdin's method, and our own script averages over energy, so counts and shares are approximate.", "A shell's centre is the mean energy of the middle 80% of its filled states, over all its element's atoms, and its marks are the means around their 10% and 90% points. Its count includes its share of the bonds, so a formally empty shell has one too.", "Energies are from the Fermi level, and states are counted down to −17 eV. A shell may have gaps between its marks, so its centre is a mean and needn't be a level. Weight in a distant band can pull a mark far out, and the centre too.", "Densities of states are of both spins, and are converged to about 5%, except beside narrow peaks and in dips. Those at the Fermi level are averaged over about 0.1 eV, so beside a steep edge they take in its tail.", "The rest of the states lies in shells that aren't named, such as most elements' outer s, or in no orbital, as between the atoms. Most metals' empty p shells aren't projected on, so their neighbours' counts and shares take in part of that weight.", "The empty d shell of Sr is projected on for the shares, and not for the counts.", "The d shell of Sr is wide enough to take in part of the neighbours' states, so its weight at the Fermi level can be too high."], "values": {"filled_shells": {"Zr 4d": {"electrons_per_atom": 2.7, "centre_eV": null, "lower_mark_eV": null, "upper_mark_eV": -1.3}, "As 4s": {"electrons_per_atom": 1.7, "centre_eV": -10.45, "lower_mark_eV": -11.0, "upper_mark_eV": -9.1}, "As 4p": {"electrons_per_atom": 4.2, "centre_eV": -2.4, "lower_mark_eV": -3.8, "upper_mark_eV": -1.0}}, "states_at_the_fermi_level_per_eV_per_atom": 0.15, "mean_states_per_eV_per_atom_in_ranges_from_the_fermi_level": {"−1.5 to 0 eV": 0.41, "−0.3 to 0 eV": 0.14, "0 to 0.3 eV": 0.15, "0 to 1.5 eV": 0.4}, "shares_at_the_fermi_level_percent": {"As 4p": 44, "Zr 4d": 35, "Sr 4d": 18, "the rest": 3}, "states_at_the_fermi_level_per_eV_per_atom_of_its_element": {"Sr 4d": 0.11, "Zr 4d": 0.21, "As 4s": 0.001, "As 4p": 0.13}}, "structure": {"cell": {"a": 3.996, "c": 21.725}, "sites": [["Sr", "3a", 0, 0, 0], ["Zr", "3a", 0, 0, 0.171], ["As", "3a", 0, 0, 0.5732], ["As", "3a", 0, 0, 0.7658]], "relaxed_in": "r²SCAN+rVV10", "starting_structure": "a calculated one from the Alexandria database"}, "ground_state": {"method": "r²SCAN+rVV10", "program": "our DFT code", "energy_above_hull_meV_per_atom": 81, "magnetic_order": "none"}, "notes_on_the_results": {"notes": ["Part of Zr 4d lies far down, among the s bands, which pull its lower mark down to −7.7 eV, and can pull its centre too, which comes out at −2.78 eV, so neither is given as a value.", "Within 1.5 eV of the Fermi level the density of states, per eV and atom and averaged over about 0.1 eV, is highest (0.91) at the lower end of that range. Within 1.5 eV of the Fermi level it is lowest (0.14) at +0.05 eV.", "The remaining notes are on the crystal's structure and ground state.", "The crystal lies 81 meV per atom above another structure of this formula, one from Alexandria in space group R-3m."]}, "run_times": {"this_property": ["Our DFT code, r²SCAN+rVV10 single point with density of states, 2 runs (4 atoms, 10×10×10 k-mesh, 19×19×19 k-mesh for the density of states): 26 to 36 s each on 16 vCPUs (Intel Xeon).", "Of these, the runs added for the analysis of the shells (methods run: r²SCAN+rVV10) used 9.6 vCPU-minutes.", "Of these, the runs added for the analysis of the Fermi level (methods run: r²SCAN+rVV10) used 6.9 vCPU-minutes.", "A calculation may also rest on runs that weren't added for it."]}}